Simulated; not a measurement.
{"formula": "Y2Ni4ZnSn3", "space_group": "P-4m2", "property": "electric field gradients and quadrupole couplings", "method": {"name": "r²SCAN", "program": "our DFT code", "known_error": "In our tests on 74 crystals, 83 quadrupole couplings of various elements lay typically 10% from the measured ones, and within 25% four times in five, though small ones can be far off."}, "notes": ["The gradients are for atoms at rest. Vzz is the tensor's principal value of largest size. A coupling is the size of eQVzz/h, for the isotope's tabulated quadrupole moment Q (Stone, IAEA, INDC(NDS)-0833, 2021). A site's number counts its element's sites in the structure's order.", "Spin–orbit coupling is left out, which can move the gradients at and beside Sn. In our tests it moved some heavy elements' by next to nothing, and Bi's in Bi₂Se₃ by over half."], "caution": "Some of these results are doubtful; see the notes after them.", "values": {"sites": {"Y": {"Vzz_1e21_V_per_m2": 1.7, "asymmetry": 0.44}, "Ni1": {"Vzz_1e21_V_per_m2": -0.28, "asymmetry": 0.0, "isotope": "61Ni", "quadrupole_coupling_size_MHz": 1.11, "highest_NQR_line_MHz": 0.554}, "Ni2": {"Vzz_1e21_V_per_m2": 0.32, "asymmetry": 0.0, "isotope": "61Ni", "quadrupole_coupling_size_MHz": 1.27, "highest_NQR_line_MHz": 0.633}, "Ni3": {"Vzz_1e21_V_per_m2": -1.64, "asymmetry": 0.56, "isotope": "61Ni", "quadrupole_coupling_size_MHz": 6.44, "highest_NQR_line_MHz": 3.38}, "Zn": {"Vzz_1e21_V_per_m2": -0.2, "asymmetry": 0.0, "Vzz_axis": "along c", "isotope": "67Zn", "quadrupole_coupling_size_MHz": 0.594, "highest_NQR_line_MHz": 0.178}, "Sn1": {"Vzz_1e21_V_per_m2": -2.91, "asymmetry": 0.0}, "Sn2": {"Vzz_1e21_V_per_m2": 0.63, "asymmetry": 0.59}}}, "structure": {"cell": {"a": 4.255, "c": 10.111}, "sites": [["Y", "2g", 0, 0.5, 0.2499], ["Ni", "1a", 0, 0, 0], ["Ni", "1b", 0.5, 0.5, 0], ["Ni", "2g", 0, 0.5, 0.6259], ["Zn", "1c", 0.5, 0.5, 0.5], ["Sn", "1d", 0, 0, 0.5], ["Sn", "2g", 0, 0.5, 0.868]], "relaxed_in": "r²SCAN", "starting_structure": "a calculated one from the Alexandria database"}, "ground_state": {"method": "r²SCAN", "program": "our DFT code", "energy_above_hull_meV_per_atom": 47, "magnetic_order": "none"}, "notes_on_the_results": {"notes": ["At Zn, a coarser mesh of k-points changes the gradient by 9%.", "The gradient at Ni1, Ni2 and Ni3 is less sure than the known error says. In our repeats of gradients over 0.3 × 10²¹ V/m² that passed our other checks, our DFT code's and VASP's sizes differed by over a quarter at 17 of 48 sites of Ni and 12 of 44 of Ir, against 4% of all others.", "At Y, Ni1, Ni2, Ni3, Sn1 and Sn2, a coarser mesh of k-points may change the gradient by up to a quarter, or by 0.04 × 10²¹ V/m² where it is small."]}, "run_times": {"this_property": ["Our DFT code, r²SCAN single point with electric field gradients (10 atoms, 2,250 k-points): 48 s on 16 vCPUs (AMD EPYC).", "Our DFT code, r²SCAN single point with electric field gradients (10 atoms, 1,024 k-points): 64 s on 4 vCPUs (AMD EPYC).", "Together these used 17 vCPU-minutes."]}}